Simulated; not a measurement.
{"formula": "Tl2Mn2SbSe6", "space_group": "C2/m", "property": "plasma frequency and Fermi velocity", "method": {"name": "r²SCAN+rVV10", "program": "The DFT code and BoltzTraP2 26.3.1", "known_error": "In our tests on 28 metals, its plasma frequencies missed the measured ones by 13% in the median and were mostly too high, most of all in the magnets Fe and FeSn, at 1.7 and 2.6 times the measured."}, "notes": ["BoltzTraP2 interpolated the bands from 1581 irreducible k-points. The sums over the Fermi surface are at 300 K, without spin–orbit coupling. The plasma frequency is Drude's, unscreened. All electrons are taken to have one mean free path λ, which isn't calculated. Correlations that make electrons heavier are left out.", "These are the figures of the magnetic order that is given, and can change much with that order.", "The remaining notes are on the crystal's structure and ground state.", "Without a U, r²SCAN+rVV10 can turn an insulating sulfide or selenide with moments into a metal, as r²SCAN did GaV₄S₈ in our tests, though most such metals had no gap in HSE06 either.", "r²SCAN+rVV10 can give a metal moments that are too large, or that the real one lacks, and can choose the wrong order."], "structure": {"cell": {"a": 6.612, "b": 11.472, "c": 7.71, "beta": 105.21}, "sites": [["Tl", "4g", 0, 0.1557, 0], ["Mn", "4h", 0, 0.3309, 0.5], ["Sb", "2c", 0, 0, 0.5], ["Se", "4i", 0.3026, 0, 0.3045], ["Se", "8j", 0.2401, 0.1771, 0.6979]], "relaxed_in": "r²SCAN+rVV10", "starting_structure": "a calculated one from the Alexandria database"}, "values": {"plasma_frequency_eV": 2.14, "rms_fermi_velocity_1e5_m_per_s": 3.42, "resistivity_times_mean_free_path_1e-16_ohm_m2": 40.6, "lowest_plasma_frequency_eV": 1.66, "highest_plasma_frequency_eV": 2.7, "resistivity_times_mean_free_path_along_best_axis_1e-16_ohm_m2": 28.0, "resistivity_times_mean_free_path_along_worst_axis_1e-16_ohm_m2": 58.3, "spin_polarisation_of_current_percent": 97}, "ground_state": {"method": "r²SCAN+rVV10", "program": "dft", "energy_above_hull_meV_per_atom": 30, "magnetic_order": "ferromagnetic"}, "notes_on_the_results": {"notes": ["The plasma frequency is 2.70 eV at 12° from [10−1], 1.91 at 21° from [101] and 1.66 along b, with a root mean square of 2.14.", "The resistivity times λ is 28.0 × 10⁻¹⁶ Ω m² at 12° from [10−1], 47.8 at 21° from [101] and 58.3 along b, with a harmonic mean of 40.6.", "The mean plasma frequency is 2.12 eV for the majority spin and 0.26 eV for the minority spin, which add in squares. In these sums the two spins have 0.37 and 0.02 states per eV and atom, with root-mean-square velocities of 3.47 and 2.04 × 10⁵ m/s. With one relaxation time, the current's spin polarisation is 97%, in favour of the majority spin."]}, "run_times": {"this_property": ["r²SCAN+rVV10 single point with band energies, 9 runs (11 atoms, 384 k-points, spin-polarised): from 28 s (bands at 320 k-points) to 2.0 min (bands at 582 k-points) on 16 vCPUs, summing to 11 min.", "BoltzTraP2, band interpolation and Boltzmann transport, 4 runs (11 atoms, 7 bands): from 3 s (88 irreducible k-points) to 10 s (1,581 irreducible k-points) on 4 vCPUs (AMD EPYC), summing to 19 s.", "Together these used 2.9 vCPU-hours."]}}